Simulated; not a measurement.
{"formula": "Cs2NaFeCl6", "space_group": "Fm-3m", "property": "dielectric response", "method": {"name": "r²SCAN+U+rVV10 (U = 2.5 eV on Fe) finite displacements for the vibrations and the Born charges, by forces and Berry phases, and HSE06 perturbation theory for the electronic permittivity, at 0 K, in its magnetic order and averaged over that order's domains", "program": "dft", "known_error": "In our tests of this method on magnetic insulators in which HSE06 gave a value, most of them with a U, the electronic permittivity was typically 5% from the measured one (12 crystals, whose mean errors reached 10%), and the static one typically 7% (15, many measured at room temperature, whose mean errors reached 21%)."}, "notes": ["Perturbation theory here doesn't take r²SCAN with spin, so the electronic permittivity is HSE06's, on the same structure.", "The indices and the reflectance, at normal incidence, hold well below the gap and above the vibrations, and the polarisability is by Clausius and Mossotti's relation.", "Tensors have x along a and y in the plane of a and b, and a Born tensor is that of the atom at its site's listed position, with a row for each direction of the field.", "The listed frequencies are harmonic, at Γ and transverse, with each degenerate set given once. Stability away from Γ wasn't calculated.", "The remaining notes are on the crystal's structure and ground state.", "In our tests on five chlorides and bromides, the gap in r²SCAN with a U was up to 1.5 eV too narrow.", "r²SCAN+U+rVV10 can choose the wrong magnetic order, or give one to a crystal that really has none."], "structure": {"cell": {"a": 10.265}, "sites": [["Cs", "8c", 0.25, 0.25, 0.25], ["Na", "4a", 0, 0, 0], ["Fe", "4b", 0.5, 0.5, 0.5], ["Cl", "24e", 0.2664, 0, 0]], "relaxed_in": "r²SCAN+U+rVV10 (U = 2.5 eV on Fe)", "starting_structure": "a measured one from the Crystallography Open Database"}, "values": {"static_permittivity": 6.79, "electronic_permittivity": 3.02, "ionic_permittivity": 3.77, "refractive_index": 1.74, "principal_refractive_indices": [1.739, 1.739, 1.739], "birefringence": 0.0, "reflectance_below_the_gap": 0.073, "electronic_polarisability_Å3_per_formula_unit": 26.0, "static_permittivity_tensor": [[6.79, 0, 0], [0, 6.79, 0], [0, 0, 6.79]], "electronic_permittivity_tensor": [[3.02, 0, 0], [0, 3.02, 0], [0, 0, 3.02]], "born_charges_e": [{"site": "Cs", "mean": 1.32}, {"site": "Na", "mean": 1.41}, {"site": "Fe", "mean": 3.09}, {"site": "Cl", "mean": -1.19, "tensor": [[-1.95, 0, 0], [0, -0.81, 0], [0, 0, -0.81]]}], "infrared_active_frequencies_cm-1": [75, 138, 201, 265], "permittivity_that_each_adds": [1.0, 1.89, 0.0, 0.88], "other_optical_frequencies_cm-1": [56, 62, 114, 162, 190, 297], "highest_polar_longitudinal_frequency_cm-1": 309}, "measured": ["Measured: highest zone-centre phonon 299.7 cm⁻¹ (single crystal, 110 K, polarised Raman scattering)."], "ground_state": {"method": "r²SCAN+U+rVV10", "program": "dft", "energy_above_hull_meV_per_atom": 0, "magnetic_order": "antiferromagnetic"}, "notes_on_the_results": {"notes": ["Of the 3.77 that the ions add to the mean permittivity, 1.89 comes from the vibration at 138 cm⁻¹ (kinetic energy 47% Cl and 43% Na), 1.00 from that at 75 cm⁻¹ (51% Cs, 29% Cl and 13% Fe) and 0.88 from that at 265 cm⁻¹ (61% Cl and 39% Fe). The polar vibrations' mean frequency, weighted by what each adds and taken over inverse squares, is 114 cm⁻¹.", "The lowest optical vibration's kinetic energy is 98% Cs, and the highest one's 100% Cl.", "The structure's symmetry forbids piezoelectricity.", "For comparison, the crystal was relaxed again and calculated wholly in PBEsol, with a U of 3.5 eV on Fe, without dispersion forces. Its volume there is 0.4% larger. Its gap on the k-mesh is then 1.87 eV. That gives a mean electronic permittivity of 3.40 and a static one of 8.59, with the lowest vibration at 47 cm⁻¹. That relaxation, and any run in PBEsol with phonons or Berry phases, count in this record's times, but not in its values."]}, "run_times": {"this_property": ["r²SCAN+U+rVV10 finite-difference Γ-point phonons with their ground state (20 atoms, 36 k-points, spin-polarised): 37 min on 16 vCPUs (Intel Xeon).", "r²SCAN+U+rVV10 single point with Berry-phase polarisation, 13 runs (20 atoms, 48 k-points, spin-polarised): 49 s to 2.8 min each on 16 vCPUs, summing to 20 min.", "HSE06 single point (20 atoms, 8 k-points, spin-polarised): 26 s on 16 vCPUs (Intel Xeon).", "HSE06 DFPT permittivity and Born charges with their ground state (20 atoms, 8 k-points, spin-polarised): 6.8 min on 32 vCPUs (AMD EPYC).", "PBEsol+U single point, 2 runs (20 atoms, spin-polarised): 10 s (36 k-points) and 20 s (72 k-points) on 4 vCPUs (AMD EPYC).", "PBEsol+U relaxation (20 atoms, 36 k-points, spin-polarised, 5 steps): 11 s on 16 vCPUs (Intel Xeon).", "PBEsol+U single point with band energies, 2 runs (20 atoms, 72 k-points, spin-polarised): 11 s (bands at 29 k-points) and 30 s (bands at 34 k-points) on 16 vCPUs (AMD EPYC).", "PBEsol+U DFPT Γ-point phonons, permittivity and Born charges with their ground state (20 atoms, 36 k-points, 144-point k-mesh for the field's response in a reduced basis, spin-polarised): 7.6 min on 16 vCPUs (AMD EPYC).", "Together these used 21 vCPU-hours."]}}